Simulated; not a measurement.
{"formula": "Cu3V2O8", "space_group": "P-1", "property": "a calculation that gave no result", "of": {"calculation": "a search for hops in a learned potential", "settings": {"ion": "O", "by": "interstitial"}}, "method": {"name": "a search for hops in a learned potential, for the crystal as relaxed in r²SCAN", "program": "UPET 0.3.1, and the DFT code"}, "notes": ["The remaining notes are on the crystal's structure and ground state.", "r²SCAN can choose the wrong magnetic order, or give one to a crystal that really has none."], "caution": "The crystal's structure or ground state is in some doubt; see the notes after the results.", "structure": {"cell": {"a": 5.079, "b": 5.415, "c": 6.501, "alpha": 69.46, "beta": 87.89, "gamma": 68.81}, "sites": [["Cu", "1a", 0, 0, 0], ["Cu", "2i", 0.2636, 0.1872, 0.329], ["V", "2i", 0.3668, 0.3421, 0.7853], ["O", "2i", 0.1374, 0.6698, 0.6518], ["O", "2i", 0.2282, 0.1975, 0.0325], ["O", "2i", 0.3106, 0.6444, 0.167], ["O", "2i", 0.3796, 0.1396, 0.6222]], "relaxed_in": "r²SCAN", "starting_structure": "a measured one from the Crystallography Open Database"}, "ground_state": {"method": "r²SCAN", "program": "dft", "energy_above_hull_meV_per_atom": 7, "magnetic_order": "antiferromagnetic"}, "notes_on_the_results": {"notes": ["No barrier is given for interstitial O, since the search in the learned potential failed to reach the saddle of a hop that may decide the barrier. So DFT had no sound path to calculate. The search ran in the learned potential PET-OMat, in a supercell of 104 atoms that repeats every 10.8 Å, with the crystal's lattice held. The interstitial and its saddles were then relaxed again in a cell of 312 atoms (13.7 Å), whose energies are given. The potential has no notion of charge. The interstitial can rest in several forms. Form A is at (0.31, 0.68, 0.03), with 1 Cu at 1.94 Å, 1 V at 1.98 Å and 1 O at 1.46 Å. Form B, which is 0.19 eV higher, is at (0.22, 0.68, 0.51), with 1 V at 1.90 Å and 1 O at 1.45 Å. Form C, which is 0.25 eV higher, is at (0.74, 0.26, 0.26), with 1 V at 1.89 Å and 1 O at 1.44 Å. Form D, which is 0.39 eV higher, is at (0.54, 0.35, 0.52), with 1 Cu at 1.82 Å and 2 V at 1.90 to 2.09 Å. Energies are counted from the interstitial's lowest form. The interstitial's lowest hops are one from form B to form C, in which 2 atoms move together, by 1.10 and 1.01 Å, with its saddle at 0.39 eV; one from form B to form C, in which 2 atoms move together, by 2.64 and 2.30 Å, at 0.91 eV in the smaller cell; one from form B to form C, in which 2 atoms move together, by 3.46 and 1.10 Å, at 1.36 eV; one from form B to form B, in which 2 atoms move together, by 3.46 and 1.01 Å, at 1.39 eV; one from form B to form C, in which 2 atoms move together, by 3.13 and 1.10 Å, at 1.76 eV in the smaller cell. A saddle that is given only for the smaller cell couldn't be followed into the larger. Of 40 candidate hops, 5 were followed to a saddle. As the potential relaxes them, without DFT, the hops that it followed to a saddle cross the crystal along c at 0.91 eV, which is at best an upper limit. That figure doesn't count as a value. Halfway along, and roughly relaxed by the potential in the smaller cell, 2 hops whose saddles weren't reached lie at 0.18 eV and 0.27 eV. The search broke down there, so that is no result. Their bands had their highest images at 11.33 eV and 6.79 eV when given up, which is no result either. Every barrier, place, length and energy here, but the perfect crystal's, comes from structures that the learned potential relaxed and DFT didn't. Fixed settings of the search for hops, unless a run says otherwise: BFGS relaxes the defect's forms to 0.015 eV/Å or for 150 steps, whichever comes first. Each hop is first relaxed halfway along, in up to 5 of the roomiest ways past the atoms in between. Only hops that may bear on a barrier, and a few more, get a band, by one of those ways. Another way gets one only if its middle lies below that band's top, so a lower way can be missed. A band starts with 5 to 9 images between its ends, and has springs of 1 eV/Å² and the improved tangent. FIRE moves it to 0.3 eV/Å or for 25 steps, and then, with its top image climbing and looser limits for the others, to 0.04 eV/Å or for 80 steps. A band that passes a resting place is split there. A top image that hasn't settled is then moved on its own, by BFGS. A hop is given up if its ends relax to other places, if over 0.12 eV/Å is left on its top image, or if an atom jumps over 2.2 Å between images. In a larger cell BFGS relaxes each form and saddle to 0.01 eV/Å or for 110 steps, with a saddle kept from moving along its band. Any band still running 120 minutes into the search is stopped, and so is any relaxation at 180 minutes. Within one search, any second potential only recalculates the energies, with no atom moved, and its figures aren't given here.", "The remaining notes are on the crystal's structure and ground state.", "Another structure of this formula, a measured one (COD 9015127) in space group P2_1/c, lies 5 meV per atom below the crystal.", "Without a U, the gap in r²SCAN of a compound with moments on an open d shell can be several times too narrow."]}, "run_times": {"this_calculation": ["The learned potential PET-OMat, relaxations and nudged elastic bands for an interstitial's hops, then single points of the smaller cell in MACE-MPA-0 (105 atoms, at least 5 paths, minima and saddles relaxed again with 313 atoms): 91 min on 16 vCPUs (AMD EPYC)."]}}